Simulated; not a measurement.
{"formula": "TiTa2Nb", "space_group": "F-43m", "property": "magnetic ground state among collinear orders", "method": {"name": "r²SCAN", "program": "dft", "known_error": "On metals with no moment on V to Ni or in an f shell in our tests, it told rightly whether a magnet has a net moment or is an antiferromagnet in 4 of 7, gave moments to 7 of 18 that have no magnetic order, and made weak magnets' moments several times too large. Its competing phases and elements may have used any of our builds. Put on one zero, their energies agreed within 0.13 meV per atom in nine of ten, but about one magnetic run in fifty ended in another state."}, "notes": ["The moments are spins alone, and a site's is that within a sphere whose radius is about 0.4 of its atom's shortest bond.", "A label such as Ta1 counts that element's sites, in the structure's order.", "The values with spin–orbit coupling rest on a further run, with no atom moved and the spins started along c. All the others leave it out.", "The polarisation is averaged over about 0.1 eV.", "r²SCAN can give a metal moments that are too large, or that the real one lacks, and can choose the wrong order."], "caution": "Some of these results are doubtful; see the notes after them.", "values": {"magnetic_order": "ferromagnetic", "kind_of_order_is_decided_in_this_method": true, "net_moment_μB_per_formula_unit": 1.25, "magnetisation_T": 0.2, "site_moments_μB": {"Ti": 0.74, "Ta1": -0.17, "Ta2": 0.19, "Nb": 0.16}, "spin_polarisation_at_fermi_level_percent": 2, "with_spin_orbit": {"sizes_of_spin_moments_μB": {"Ti": 0.72, "Ta": 0.18}, "net_spin_moment_μB_per_formula_unit": 1.17}, "without_it_on_the_same_k_points": {"sizes_of_spin_moments_μB": {"Ti": 0.72, "Ta": 0.18}, "net_spin_moment_μB_per_formula_unit": 1.17}, "list_of_orders": [{"order": "parallel spins", "energy_meV_per_magnetic_atom": 0}, {"order": "spins opposed in 1/4 of the Ti–Ti pairs at 4.66 Å (0.6 μB on Ti)", "energy_meV_per_magnetic_atom": 20}, {"order": "no moments", "energy_meV_per_magnetic_atom": 25}, {"order": "spins opposed in half of the Ti–Ti pairs at 4.66 Å (0.5 μB on Ti)", "energy_meV_per_magnetic_atom": 31}]}, "structure": {"cell": {"a": 6.587}, "sites": [["Ti", "4a", 0, 0, 0], ["Ta", "4b", 0.5, 0.5, 0.5], ["Ta", "4c", 0.25, 0.25, 0.25], ["Nb", "4d", 0.75, 0.75, 0.75]], "relaxed_in": "r²SCAN", "starting_structure": "a calculated one from the Open Quantum Materials Database"}, "ground_state": {"method": "r²SCAN", "program": "dft", "energy_above_hull_meV_per_atom": 59}, "notes_on_the_results": {"notes": ["By their coarse meshes of k-points, the list's energies can be several meV off.", "This is the lowest state found from six collinear starts. The list's distances and energies, per Ti, are from rougher runs with fewer k-points, on the structure relaxed from parallel spins. With the two compared states relaxed and with the full k-points, the best other state, which has no moments, lies 28 meV per Ti higher. An order that turns over less often, as with two layers up and two down, or unevenly, as with one spin in four, lies closer to parallel spins, at +14.9 meV per Ti with the full k-points, but isn't counted as the best other state."]}}